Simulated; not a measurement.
{"formula": "Ba2Mn3As2O2", "space_group": "I4/mmm", "property": "Bader charges", "method": {"name": "r²SCAN, with Bader's analysis of the density", "program": "our DFT code", "known_error": "In our tests on over 100 crystals, our DFT code's and VASP's mean charges of an element differed by 0.01 e in the median, and by about 0.3 e at most, in perchlorates, where our DFT code's match a calculation with all the electrons."}, "notes": ["Sites are numbered by element in the order of the structure's list, and are given only where an element's atoms differ by 0.05 e or more.", "A Bader charge is not an oxidation state: in a salt it's usually smaller, and in an alloy it also counts how the atoms share the space.", "Our own script averages the atoms' charges, and gives any maximum of the density on a bond between two like atoms of a non-metal or metalloid to those atoms.", "Electrons between the atoms, as in an electride, count as an atom's unless the density has a maximum there.", "The remaining notes are on the crystal's structure and ground state.", "r²SCAN can give a metal moments that are too large, or that the real one lacks, and can choose the wrong order.", "r²SCAN's large moments on Mn made several metals' volumes over 5% too large in our tests."], "values": {"mean_charges_e": {"Ba": 1.43, "Mn": 0.97, "As": -1.47, "O": -1.41}, "charges_of_unlike_sites_e": {"Mn1": 1.36, "Mn2": 0.77}, "mean_basin_volumes_Å3": {"Ba": 24.1, "Mn": 13.6, "As": 30.2, "O": 13.9}}, "structure": {"cell": {"a": 4.213, "c": 19.961}, "sites": [["Ba", "4e", 0, 0, 0.411], ["Mn", "2a", 0, 0, 0], ["Mn", "4d", 0, 0.5, 0.25], ["As", "4e", 0, 0, 0.1766], ["O", "4c", 0, 0.5, 0]], "relaxed_in": "r²SCAN", "starting_structure": "a calculated one from the Materials Project"}, "ground_state": {"method": "r²SCAN", "program": "our DFT code", "energy_above_hull_meV_per_atom": 0, "magnetic_order": "antiferromagnetic"}, "run_times": {"this_property": ["Our DFT code, r²SCAN single point with Bader charges (18 atoms, 252 k-points, spin-polarised): 95 s on 16 vCPUs (AMD EPYC)."]}}